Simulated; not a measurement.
{"formula": "SnNbSe2", "space_group": "P6_3/mmc", "property": "surface energy and work function", "of": {"face": "(1 0 -1 0)", "termination": "Nb, with Sn2Se4 at 1.00 Å beneath it as cut"}, "method": {"name": "r²SCAN on a slab", "program": "dft"}, "notes": ["The slab is bare and stoichiometric. A learned potential (PET-OMat) chose its cut and starting positions, from which r²SCAN relaxed it.", "The values leave out spin–orbit coupling."], "caution": "Some of these results are doubtful; see the notes after them.", "values": {"surface_energy_J_per_m2": null, "work_function_eV": null}, "structure": {"cell": {"a": 3.455, "c": 18.344}, "sites": [["Sn", "2a", 0, 0, 0], ["Nb", "2c", "1/3", "2/3", 0.25], ["Se", "4e", 0, 0, 0.1597]], "relaxed_in": "r²SCAN", "starting_structure": "a calculated one from the Alexandria database", "slab": {"atoms": 32, "thickness_A": 12.0, "surface_cell": {"a": 3.45, "b": 18.34, "gamma": 90.0}}}, "ground_state": {"method": "r²SCAN", "program": "dft", "energy_above_hull_meV_per_atom": 23, "magnetic_order": "none"}, "notes_on_the_results": {"notes": ["More than 3.5 Å below the face, neighbouring atoms move 0.5 Å against each other as the slab relaxes, so it may no longer be a piece of this crystal. So its figures are unreliable, and none is given as a value.", "The cut breaks 6.3 Nb–Nb (3.45 Å) and 6.3 Nb–Se (2.59 Å) bonds per nm², besides 6.3 Sn–Sn (3.45 Å) contacts, for the two new faces together."], "on_the_method": {"known_error": "None applies, since it gives no value."}}, "run_times": {"this_property": ["The learned potential PET-OMat, first guess at the structure, which DFT may not use (8 atoms): 8 s on 4 vCPUs (AMD EPYC).", "The learned potential PET-OMat, screening and relaxations of candidate slabs, 3 runs (at most 112 atoms): from 74 s (1 face) to 6.5 min (13 faces) on 16 vCPUs, summing to 9.2 min.", "r²SCAN relaxation in a fixed cell (8 atoms, 121 k-points, cell with vacuum, 4 steps): 37 s on 4 vCPUs (Intel Xeon).", "r²SCAN relaxation in a fixed cell, 4 runs (cell with vacuum): from 75 s (32 atoms, 22 k-points, 7 steps) to 12 min (64 atoms, 12 k-points, 14 steps) on 16 vCPUs, summing to 18 min.", "r²SCAN single point, 4 runs (8 atoms): from 50 s (1,024 k-points) to 2.0 min (1,056 k-points) on 4 vCPUs (Intel Xeon), summing to 5.1 min.", "r²SCAN single point, 6 runs: from 34 s (32 atoms, 48 k-points, cell with vacuum) to 3.5 min (64 atoms, 24 k-points, cell with vacuum) on 16 vCPUs, summing to 11 min.", "Together these used 11 vCPU-hours.", "These runs were for 5 cuts of its faces together."]}}